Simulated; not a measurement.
{"formula": "Sr2Ti6O11N2", "space_group": "Cm", "property": "Bader charges", "method": {"name": "r²SCAN, with Bader's analysis of the density", "program": "our DFT code", "known_error": "In our tests on over 100 crystals, our DFT code's and VASP's mean charges of an element differed by 0.01 e in the median, and by about 0.3 e at most, in perchlorates, where our DFT code's match a calculation with all the electrons."}, "notes": ["Sites are numbered by element in the order of the structure's list, and are given only where an element's atoms differ by 0.05 e or more.", "A Bader charge is not an oxidation state: in a salt it's usually smaller, and in an alloy it also counts how the atoms share the space.", "Our own script averages the atoms' charges, and gives any maximum of the density on a bond between two like atoms of a non-metal or metalloid to those atoms.", "The remaining notes are on the crystal's structure and ground state.", "The gap in r²SCAN is typically 20 to 30% too narrow, by our tests."], "caution": "The crystal's structure or ground state is in some doubt; see the notes after the results.", "values": {"mean_charges_e": {"Sr": 1.67, "Ti": 2.26, "O": -1.26, "N": -1.51}, "charges_of_unlike_sites_e": {"Ti1": 2.29, "Ti2": 2.15, "Ti3": 2.24, "Ti4": 2.32, "Ti5": 2.28, "Ti6": 2.26, "O1": -1.27, "O2": -1.3, "O3": -1.28, "O4": -1.18, "O5": -1.25, "O6": -1.26, "O7": -1.27, "O8": -1.25, "O9": -1.24, "O10": -1.3, "O11": -1.25}, "mean_basin_volumes_Å3": {"Sr": 17.8, "Ti": 7.1, "O": 13.9, "N": 15.1}}, "structure": {"cell": {"a": 15.051, "b": 3.821, "c": 9.236, "beta": 98.98}, "sites": [["Sr", "2a", 0, 0, 0], ["Sr", "2a", 0.0978, 0, 0.5327], ["Ti", "2a", 0.3113, 0, 0.0125], ["Ti", "2a", 0.3771, 0, 0.3448], ["Ti", "2a", 0.4307, 0, 0.6711], ["Ti", "2a", 0.6646, 0, 0.8634], ["Ti", "2a", 0.7094, 0, 0.2189], ["Ti", "2a", 0.7853, 0, 0.5352], ["O", "2a", 0.1816, 0, 0.894], ["O", "2a", 0.2415, 0, 0.2054], ["O", "2a", 0.2988, 0, 0.5475], ["O", "2a", 0.3793, 0, 0.8766], ["O", "2a", 0.4158, 0, 0.1619], ["O", "2a", 0.5414, 0, 0.7978], ["O", "2a", 0.6109, 0, 0.0771], ["O", "2a", 0.6673, 0, 0.3951], ["O", "2a", 0.6959, 0, 0.6821], ["O", "2a", 0.7819, 0, 0.0191], ["O", "2a", 0.9015, 0, 0.6734], ["N", "2a", 0.4759, 0, 0.4955], ["N", "2a", 0.8376, 0, 0.3599]], "relaxed_in": "r²SCAN", "starting_structure": "a calculated one from the Alexandria database"}, "ground_state": {"method": "r²SCAN", "program": "our DFT code", "energy_above_hull_meV_per_atom": 54, "magnetic_order": "none"}, "notes_on_the_results": {"notes": ["The remaining notes are on the crystal's structure and ground state.", "Another structure of this formula, one from the Materials Project in space group Cm too but with its atoms arranged differently, lies 16 meV per atom below the crystal."]}, "run_times": {"this_property": ["Our DFT code, r²SCAN single point with Bader charges (21 atoms, 150 k-points): 16 s on 16 vCPUs (AMD EPYC)."]}}